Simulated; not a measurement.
{"property": "capture of carriers at a defect's level", "host": "β-Ga₂O₃", "formula": "Ga2O3", "space_group": "C2/m", "defect": "C on a site of O next to In on a site of Ga", "symbol": "C_O–In_Ga", "level": "(0/-1)", "lies_on": "site 2 of Ga's 2 kinds (6 O at a mean 2.00 Å in the crystal) and site 3 of O's 3 kinds (3 Ga at a mean 1.87 Å in the crystal)", "series": ["Capture at the levels of C_O–In_Ga in β-Ga₂O₃", "Capture at the (0/-1) level of C_O in β-Ga₂O₃, alone and with a neighbouring defect", "Capture at the (0/-1) level of In_Ga in β-Ga₂O₃, alone and with a neighbouring defect"], "method": "Every value is calculated by DFT, and not measured, in our plane-wave PAW DFT code. Each is under its method's name: the screened hybrid HSE06; DD-r²SCAN, which is r²SCAN with a share of 1/ε∞ = 0.265 of unscreened exact exchange; the middle-range hybrid HISS; or plain r²SCAN, whose gap is too narrow. The cell has 170 sites, on r²SCAN's lattice, with one mean-value k-point and smooth cutoffs centred on 510 eV (HSE06 and HISS) and 540 eV (DD-r²SCAN and r²SCAN). Each charge's start came from a search of many sites, shapes and spins in r²SCAN and HSE06, on an earlier build. HSE06 relaxed those starts. To find two states that a downhill path joins, one charge's structure is then given the other charge and relaxed. Each method relaxed both states at those spins, and followed each along the line through the minima, with closed shells kept unpolarised. Lower electronic states were searched for at both minima's structures, and not at the other points. The points take a looser SCF tolerance than the default, which moved a test's energy by under 0.2 meV. Where the carrier leaves its orbital on the defect, the difference of the two curves is extended as a straight line. Levels have Kumagai and Oba's correction (Phys. Rev. B 89, 195205), and count from that method's own band edges. The ions beyond the cell are added, as a second vibration that a point charge displaces, to the relaxation energies, Huang–Rhys factors, light, barriers and cross-sections. Cross-sections follow Alkauskas, Yan and Van de Walle (Phys. Rev. B 90, 075202), on each method's anharmonic curves. All take HSE06's electron–phonon coupling with the bands within 26 meV of the edge, uncorrected for the cell's charge, and a point charge's Sommerfeld factor at HSE06's harmonic mean mass. That analysis is by our own code. There is no spin–orbit coupling, dispersion term, vibrational entropy or narrowing of the gap by vibrations.", "lab_check": {"result": "This kind missed most of the marks that were set before it was compared with measurements. Only its levels passed. The figures are HSE06's, mostly for Si, Ge and GaN, and no gate oxide or silicon nitride was checked.", "levels": "Passed in HSE06 and DD-r²SCAN, and missed in the other two. 55 of 57 were found, and missed by 0.13 eV on average (10% of the gap), and by up to 0.67. DD-r²SCAN's missed by 0.13, HISS's by 0.18 and r²SCAN's by 0.28. Differences within a host missed by 0.14 eV, which is 90% of their mean size, though those over 0.2 eV had the right sign in 93% of pairs. The only three in oxides (Ga₂O₃ and ZnO) were all about 0.4 eV too shallow (34 to 71% of their depth). HSE06's gaps of GaN and AlN are 8% too narrow, and the other hybrids' 5 to 16% too wide. Oxides' gaps may be further off.", "relaxation_energies": "Missed. 20 were too large by 0.17 eV on average (53% of the measured mean), as an offset and not a factor, and the other hybrids' were larger still. In GaN about 0.07 eV of that comes from how the measured ones are defined. Changes within a host were good to 28%, and those over 0.1 eV had the right sign in 96% of pairs. Ten phonon energies were 37% too low, largely as they leave out the ions beyond the cell.", "light": "Missed. All 16 energies were too low, by 0.45 eV on average (17%; DD-r²SCAN's missed by 12% and HISS's by 11%) and by up to 1.3 in ZnO, though changes over 0.2 eV within a host all had the right sign. Ten widths in GaN were within 11% on average, but their order was unreliable.", "cross_sections": "Missed badly. 30 of 44 got a value. The 16 that release under three times their relaxation energy were off by a median factor of 10, and by up to 10⁵. The other 14 were off by a median factor of about 6,000, and by up to 10¹⁰ or more, nearly all too low, as were all 7 at attractive centres.", "barriers": "Missed. The cross-sections' own had a value for only 11, which missed by 0.02 eV on average, or as much as their size. Of the 16 classical barriers on the curves, 8 were under 0.1 eV, and the rest were 0.12 to 2.3 eV. So a high barrier or a small cross-section here doesn't show that the real capture is slow."}, "known_error": "A random sample, of 69 levels of 25 defects, was repeated in HSE06 in a cell about twice as large, at one k-point. In gaps over 2 eV the levels moved by 0.3% of the gap on average, the relaxation energies by 1.5% of their mean and the barriers by 5% of theirs. In narrower gaps those were 1.3%, 7% and 27%, the last mostly in a few cases. Cross-sections typically moved under twofold, but at worst by over 10⁵ (in Ge). By the later, fuller set of those repeats, about one in nine distances between the minima, and one in seven Huang–Rhys factors, moved by 10% or more. Searching 26 crossings in all coordinates changed their barriers by about 20% of their mean, and lowered 5 by over 0.1 eV. In a small cell, VASP's HSE06 repeated 172 sums of the two relaxation energies to 0.3% of their mean in the wider gaps, and to 0.5% in the narrower. In one more it ended in another electronic state, and was 55% higher. A barrier that rests on an extended curve is rough. Searching 61 defects again, with three times the random moves, found a lower state at 7 of their 183 stable charges (4%).", "definitions": "Q is the mass-weighted distance along the straight line from the higher charge's minimum (x = 0) to the lower's (x = 1). A charge's relaxation energy is its energy at the other's structure above its own minimum. Its phonon energy is from the cell's curvature along Q about that minimum, and its Huang–Rhys factor counts the phonons in its relaxation. A barrier on the curves is the least classical energy at which the two states meet, with the carrier at its band's edge. Tunnelling or a crossing off the line can make a real activation energy far lower, and a repulsive centre's field adds to it. Marcus's is (released − λ)²/4λ, for the mean relaxation energy λ, where the two are within twofold. A capture is inverted if it releases more than the final charge's relaxation energy. Light's energies are vertical ones, between the level and that band's edge. They're given where they lie in the gap and both charges keep the carrier on the defect, and don't show that it glows. A width is at half height, for a Gaussian. It takes one vibration along the line for all those in the cell, and so is narrower than they would give wherever soft and stiff ones both take part. A cross-section is for direct capture by many phonons alone, into one final structure, and is the coefficient over √(3kT/m), with the density-of-states mass. It leaves out capture through excited or hydrogen-like states, other vibrations, Auger capture and light, so a real one can be far larger. The carrier is taken to be in its band, though many oxides trap holes by themselves. A host's atom between the sites, with an empty site beside it, has sometimes just swung aside by about 1 Å, with its bonds whole. A small v is a vacancy.", "notes_with_values_in_HSE06_unless_they_name_another_method": ["In this host HSE06 traps a hole with no defect, about 0.24 eV from its band's edge. So a defect binds one only by as much as its level is deeper than that.", "Some of these results are doubtful; see the notes after them."], "band_gap_eV": {"HSE06": 4.21, "DD-r²SCAN": 5.54, "HISS": 5.39, "r²SCAN": 3.02}, "level_above_valence_band_eV": {"HSE06": 3.74, "DD-r²SCAN": 4.2, "HISS": 4.3, "r²SCAN": 2.65}, "distance_between_the_minima_u½Å": {"HSE06": 4.2, "DD-r²SCAN": 4.14, "HISS": 4.21, "r²SCAN": 4.06}, "longest_move_of_an_atom_Å": {"HSE06": 0.62, "DD-r²SCAN": 0.6, "HISS": 0.61, "r²SCAN": 0.6}, "part_of_each_relaxation_energy_from_ions_beyond_the_cell_eV": 0.3, "states": [{"charge": 0, "net_spin_μB": 0, "structure_in_HSE06": "One C lies 0.64 Å from a 3-fold site of O, with 1 O at 1.57 Å, 2 Ga at 1.93 Å and 1 In at 2.11 Å. One In lies on a 6-fold site of Ga, with 1 C at 2.11 Å and 5 O at 2.11 to 2.31 Å. Those two atoms are 2.11 Å apart.", "relaxation_energy_eV": {"HSE06": 1.74, "DD-r²SCAN": 1.64, "HISS": 1.73, "r²SCAN": 1.47}, "phonon_energy_meV": {"HSE06": 73, "DD-r²SCAN": 69, "HISS": 74, "r²SCAN": 65}, "Huang_Rhys_factor": {"HSE06": 23.0, "DD-r²SCAN": 23.0, "HISS": 23.0, "r²SCAN": 22.0}}, {"charge": -1, "net_spin_μB": 1, "structure_in_HSE06": "One C lies on a 3-fold site of O, with 2 Ga at 1.85 Å and 1 In at 2.04 Å. One In lies on a 6-fold site of Ga, with 1 C at 2.04 Å and 5 O at 2.12 to 2.29 Å. Those two atoms are 2.04 Å apart.", "relaxation_is_a_rough_one_from_an_extended_curve_in": "HSE06, DD-r²SCAN, HISS and r²SCAN", "relaxation_energy_eV": {"HSE06": 2.65, "DD-r²SCAN": 3.24, "HISS": 3.43, "r²SCAN": 2.23}, "phonon_energy_meV": {"HSE06": 33, "DD-r²SCAN": 35, "HISS": 35, "r²SCAN": 33}, "Huang_Rhys_factor": {"HSE06": 75.0, "DD-r²SCAN": 88.0, "HISS": 92.0, "r²SCAN": 63.0}}], "electron_capture": {"reaction": "C_O–In_Ga(0) + e⁻ → C_O–In_Ga(-1)", "centre": "neutral", "energy_released_eV": {"HSE06": 0.47, "DD-r²SCAN": 1.34, "HISS": 1.09, "r²SCAN": 0.37}, "barrier_rests_on_an_extended_curve_in": "DD-r²SCAN and r²SCAN", "Marcus's_barrier_eV": {"HSE06": 0.34, "DD-r²SCAN": 0.12, "HISS": 0.21, "r²SCAN": 0.29}, "absorbed_light_that_frees_the_carrier_eV": {"HSE06": 2.21, "DD-r²SCAN": 2.98, "HISS": 2.82, "r²SCAN": 1.84}, "doubts_on_the_cross_section": "The coupling along the line is very weak, as it is where symmetry forbids it, so other vibrations, or a band just past the edge, may carry the capture.", "direct_multiphonon_cross_section_at_300_K_cm²": {"HSE06": "under 1e-24", "DD-r²SCAN": 1.7e-23, "HISS": "under 1e-24", "r²SCAN": "under 1e-24"}, "in_HSE06": {"coupling_eV_per_u½Å": 0.0008, "coupling_taken_at": "C_O–In_Ga(-1)", "Sommerfeld_factor_at_300_K": 1.0}}, "hole_capture": {"reaction": "C_O–In_Ga(-1) + h⁺ → C_O–In_Ga(0)", "centre": "attractive", "energy_released_eV": {"HSE06": 3.74, "DD-r²SCAN": 4.2, "HISS": 4.3, "r²SCAN": 2.65}, "barrier_on_the_curves_eV": {"HSE06": "not found, as the level stops moving", "DD-r²SCAN": "not found, as the level stops moving", "HISS": "not found, as the level stops moving", "r²SCAN": "not found, as the level stops moving"}, "Marcus's_barrier_eV": {"HSE06": 0.27, "DD-r²SCAN": 0.32, "HISS": 0.29, "r²SCAN": 0.09}, "emitted_light_eV": {"HSE06": 1.99, "DD-r²SCAN": 2.57, "HISS": 2.57, "r²SCAN": 1.18}, "its_width_at_0_K_eV": {"HSE06": 0.41, "r²SCAN": 0.4}, "no_cross_section": "The curves give none."}, "agreement_between_methods": {"the_level_lies": {"in the gap's upper half": "HSE06, DD-r²SCAN, HISS and r²SCAN"}, "the_electron's_capture_is": {"not inverted": "HSE06, DD-r²SCAN, HISS and r²SCAN"}, "the_hole's_capture_is": {"inverted": "HSE06, DD-r²SCAN, HISS and r²SCAN"}, "range_of_λ_among_the_hybrids_as_percent_of_its_mean": 16}, "atoms_in_HSE06": {"orbital_that_takes_the_carrier": "By Löwdin's projections at x = 0.5 and one k-point, which can make like atoms differ, it has 62% on C1 (mostly p) and 14% on O1 (mostly p), and 2% on the half of the atoms that is furthest from the defect.", "bonds_and_near_distances_that_change_most_Å_from_0_to_-1": ["O1–C1 1.565 → 2.768", "Ga5–O1 2.198 → 1.953", "Ga4–O1 1.983 → 1.843", "Ga3–O1 1.978 → 1.842", "Ga2–C1 1.928 → 1.854", "Ga1–C1 1.927 → 1.854"], "columns": "atom | place at x = 0, in Å from the defect's middle | move to x = 1, in Å | moments at x = 0 and 1, in μB | Bader charges likewise", "nearest_atoms": ["C1 | -1.04 0.00 0.18 | 0.07 0.00 -0.62 | 0.00 0.65 | -0.82 -1.30", "In1 | 1.04 0.00 -0.18 | 0.02 0.00 0.01 | 0.00 0.05 | 1.81 1.79", "O1 | -1.30 0.00 1.72 | -0.14 0.00 0.57 | 0.00 0.04 | -1.20 -1.34", "Ga1 | -1.88 1.53 -0.64 | -0.03 0.04 -0.10 | 0.00 0.06 | 1.78 1.77", "Ga2 | -1.88 -1.53 -0.65 | -0.03 -0.04 -0.09 | 0.00 0.06 | 1.78 1.77", "O2 | 1.49 -1.70 -1.35 | 0.06 -0.03 -0.01 | 0.00 0.00 | -1.33 -1.34", "O3 | 1.49 1.70 -1.35 | 0.06 0.03 -0.01 | 0.00 0.00 | -1.33 -1.34", "O4 | 3.02 -0.01 0.62 | 0.00 0.00 0.01 | 0.00 0.00 | -1.34 -1.34", "O5 | 0.96 -1.71 1.36 | -0.04 0.03 0.01 | 0.00 0.00 | -1.34 -1.35", "O6 | 0.96 1.71 1.37 | -0.04 -0.03 0.01 | 0.00 0.00 | -1.34 -1.35", "Ga3 | -0.43 -1.58 2.53 | -0.04 0.04 0.05 | 0.00 0.01 | 1.96 1.98", "Ga4 | -0.43 1.58 2.54 | -0.04 -0.04 0.04 | 0.00 0.01 | 1.96 1.98", "Ga5 | -3.49 0.00 1.91 | 0.12 0.00 0.05 | 0.00 0.01 | 2.03 2.04", "O7 | -2.30 1.52 -2.45 | -0.10 0.05 -0.09 | 0.00 0.01 | -1.34 -1.34"]}, "curves_in_HSE06": {"columns": "x | Q in u½Å | the cell's energy in eV above its own minimum, of C_O–In_Ga(0) | of C_O–In_Ga(-1). Brackets mark a point that the curve leaves out, as one charge's electrons are changing their state there or before it, and a dash one that wasn't obtained.", "points": ["-0.34 | -1.43 | 2.686 | (3.827)", "-0.28 | -1.16 | 1.458 | (2.603)", "-0.20 | -0.84 | 0.613 | (1.760)", "-0.17 | -0.71 | 0.407 | (1.555)", "0.00 | 0.00 | 0.000 | (1.147)", "0.17 | 0.70 | 0.167 | (1.286)", "0.33 | 1.40 | 0.463 | 1.187", "0.50 | 2.10 | 0.753 | 0.658", "0.67 | 2.80 | 1.004 | 0.277", "0.83 | 3.50 | 1.227 | 0.066", "1.00 | 4.20 | 1.444 | 0.000", "1.24 | 5.21 | 1.794 | 0.125", "1.53 | 6.43 | 2.356 | 0.592", "1.82 | 7.64 | 3.160 | 1.412", "2.11 | 8.85 | 4.278 | 2.625"]}, "host_crystal": {"primitive_cell_Å": ["0.0000 3.0398 0.0000", "-1.3888 0.0000 5.6410", "6.1283 -1.5199 0.0022"], "supercell_matrix": [[-2, -2, -1], [-4, 1, 0], [1, -1, -2]], "nearest_image_Å": 12.6, "means_over_directions_in_r²SCAN": {"optical_permittivity": 3.78, "static_permittivity": 11.0, "mean_longitudinal_optical_phonon_meV": 80}, "masses_of_one_band_and_valley_in_HSE06": {"electron": {"density_of_states": 0.27, "harmonic_mean": 0.27}, "hole": {"density_of_states": 3.7, "harmonic_mean": 3.6}}}, "notes_on_the_results": {"notes_with_values_in_HSE06_unless_they_name_another_method": ["In the search for starts this pair at 0 and -1 lay above its separated parts at every Fermi level, so there it isn't bound, and would last only while they can't move.", "When the lowest C_O–In_Ga(0) was given an electron, a carrier stayed spread over the cell as it relaxed.", "In HSE06, DD-r²SCAN, HISS and r²SCAN the level stops moving along the line before it reaches the valence band. An excited state, which an extended curve may follow, or other motions could still take it there, so this doesn't show that holes are captured slowly.", "In HSE06, DD-r²SCAN, HISS and r²SCAN an atom moves by over 0.6 Å, so one straight vibration describes the change only roughly."]}, "run_times": ["HSE06 relaxation and search for lower electronic states in our DFT code, 4 runs (170 atoms): 21 to 37 s each on one H100.", "HSE06 in our DFT code: both charges' relaxations, the points of both curves, and the searches for lower electronic states (170 atoms): 225 s on one H100.", "HSE06 relaxation of the perfect supercell, and band edges in the primitive cell, in our DFT code (170 atoms): 19 s on one H200.", "HSE06 electron–phonon couplings with the band edges in our DFT code (170 atoms): 127 s on one H100.", "DD-r²SCAN in our DFT code: both charges' relaxations, the points of both curves, and the searches for lower electronic states (170 atoms): 297 s on one H100.", "DD-r²SCAN relaxation of the perfect supercell, and band edges in the primitive cell, in our DFT code (170 atoms): 17 s on one H200.", "HISS in our DFT code: both charges' relaxations, the points of both curves, and the searches for lower electronic states (170 atoms): 329 s on one H100.", "HISS relaxation of the perfect supercell, and band edges in the primitive cell, in our DFT code (170 atoms): 51 s on one H200.", "r²SCAN in our DFT code: both charges' relaxations, the points of both curves, and the searches for lower electronic states (170 atoms): 1,268 s on 32 vCPUs (Intel Xeon 6975P-C).", "r²SCAN relaxation of the perfect supercell, and band edges in the primitive cell, in our DFT code (170 atoms): 20 s on 32 vCPUs (AMD EPYC)."]}